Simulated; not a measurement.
{"formula": "Ta2NbAu", "space_group": "Cmmm", "property": "optical response and colour of a metal", "method": {"name": "r²SCAN", "program": "dft", "known_error": "In our tests on 21 metals, its reflectance near 633 nm missed the measured one by 4 percentage points in the median, but by 19 to 28 in copper, TiN and AuAl₂, and in an earlier test by 38 in VN."}, "notes": ["The spectrum is that of independent particles, without local fields or spin–orbit coupling. The free electrons' damping isn't calculated, but taken as 0.1 eV. The transitions between bands are smeared by 0.1 eV, and their lifetimes, which would smooth peaks and dips, are left out.", "A reflectance is a flat surface's at normal incidence, and the colour is that of its mirror reflection in daylight. They and ε are means over polarisations. The film is free-standing and has that mean ε, and the sunlight is AM1.5G. The sphere is far smaller than the wavelength, and a value for a range is a mean over photon energy.", "r²SCAN puts the filled d bands of Au too high, so any transitions from them begin too low, in a true metal by some tenths of an eV.", "The lowest plasmon is taken as the first energy at which ε₁ rises through zero with an ε₂ under 2, or under 5 if that zero is sharp. The strongest peak of energy loss can lie far higher. Over 8 eV ε₁ often grazes zero, so the plasmon can be many eV wide, and another zero could have counted. Its energy hasn't been tested against measurement."], "structure": {"cell": {"a": 3.479, "b": 4.43, "c": 9.19}, "sites": [["Ta", "4k", 0, 0, 0.252], ["Nb", "2b", 0.5, 0, 0], ["Au", "2c", 0.5, 0, 0.5]], "relaxed_in": "r²SCAN", "starting_structure": "a calculated one from the Alexandria database"}, "values": {"unscreened_plasma_energy_of_free_electrons_eV": 5.53, "least_unscreened_plasma_energy_over_polarisations_eV": 4.22, "polarisation_of_plasmon_and_onset": "along a", "lowest_plasmon_eV": 15.54, "interband_onset_eV": null, "reflectance_percent": {"450 nm": 51, "550 nm": 58, "633 nm": 67, "650 nm": 68}, "permittivity_at_633_nm": {"ε1": -12, "ε2": 23}, "interband_ε2": {"0.5 eV": 76, "0.75 eV": 65, "1 eV": 55, "1.25 eV": 41, "1.5 eV": 32, "2 eV": 20, "3 eV": 15, "5 eV": 14}, "plasmonic_quality_−ε1/ε2_at_633_nm": 0.54, "colour_CIELAB": {"L*": 81, "a*": 5, "b*": 8, "C*": 9}, "sunlight_absorbed_by_an_opaque_piece_percent": 34, "daylight_through_a_10_nm_film_percent": 24, "width_of_hyperbolic_range_eV": 0.0, "absorption_of_a_small_sphere_in_water_um2_per_um3": {"400 to 700 nm": 15, "700 to 1350 nm": 3.5}, "mean_interband_ε2_from_800_to_2500_nm": 53}, "ground_state": {"method": "r²SCAN", "program": "dft", "energy_above_hull_meV_per_atom": 70, "magnetic_order": "none"}, "notes_on_the_results": {"notes": ["The free electrons' plasma energy is 5.53 eV (6.4 along a, 5.8 along b and 4.2 along c). The plasmon is given for light polarised along a, where the crystal conducts best. That polarisation's ε₁ first rises through zero at 2.73 eV, but with an ε₂ of 15 that is too damped to count as a plasmon. The lowest zero that is sharp, or has little loss, is the plasmon at 15.54 eV.", "For light polarised along a, the ε₂ of the transitions between bands is already over 1 at 0.3 eV, the lowest energy that is looked at, so no onset is given. A clear window, in which it stays under 1 just above the plasmon, is looked for only where the plasmon lies under 5 eV.", "At 633 nm, depending on the polarisation, it reflects 67% along a, 71% along b and 64% along c, a contrast of 6 points by the unrounded values.", "The absorption of a small sphere of it in water has no strong, clear peak between 0.5 and 5 eV, but rises to 35 μm² per μm³ by 5 eV. The sphere's plasmon needs ε₁ near −3.5 and a small ε₂.", "From 2.99 eV to 5.28 eV, ε₁ is negative for one polarisation and positive for another, and that is the widest of several such stretches. But to count as hyperbolic it has to be larger in size than ε₂ in both, and no such range is 0.05 eV wide. Within that stretch it comes nearest at 5.07 eV, where ε is −2.9 + 16i along a, −1.9 + 16i along b and 2.3 + 13i along c."]}, "run_times": {"this_property": ["r²SCAN single point with independent-particle optics (4 atoms, 1,024 k-points, 67 bands, k·p interpolation between the k-points): 2.2 min on 4 vCPUs (Intel Xeon)."]}}